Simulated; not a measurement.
{"material": "amorphous SiO₂/largely crystalline HfO₂ with an oxide layer of 75% Sr and 25% Sc", "family": "dipole layers between amorphous silica and largely crystalline hafnia", "design": {"dopant": "Sc", "codopant": "Sr", "share": 75}, "added_cations_1e14_per_cm2": {"Sc": 1.81, "Sr": 5.44}, "method": "Learned potentials made this structure. NEP89 quenched the two films, and PET-MAD relaxed them, and then, with every mass set to 25 u, melted the middle of the stack at 5000 K, held it at 3200 K for 4.5 ps, cooled it to 1400 K in 9 ps and then to 100 K, and relaxed it. r²SCAN at 500 eV (PAW, Γ point, dipole correction) then relaxed it for up to 12 steps, towards 0.12 eV/Å. Atoms tagged 0 stayed where the potentials put them, and those tagged 2 moved as one body. The undoped stacks' and crystalline oxides' values were calculated beforehand in the DFT code, with the same PAW files. A threshold shift is the vacuum step of a blank, which is the same stack with a layer of HfO₂, less this stack's.", "check_against_measurements": "This method missed its check: for six elements, differences between mean shifts were 0.32 V off, where 0.25 was allowed and predicting no change gives 0.44. That supports a large change's direction, and not its size. The other quantities are unchecked. Measured with Sc alone, in other stacks: −0.05 V for a whole film of its oxide, with fixed charge taken out (Adachi et al., ECS Transactions 11(4), 157, 2007). Measured with Sr alone, in other stacks: the most negative of five caps of unknown dose (Kirsch et al., Applied Physics Letters, 2008), whose shifts were 0.25 to 0.6 V in size (Sivasubramani et al., VLSI Symposium 2007).", "limits": "There is no silicon channel, gate metal or fixed charge, and the layer was put at the interface by hand. The potentials have no explicit long-range electrostatics. PET-MAD's energies favour large dipoles more than r²SCAN's do, so it probably exaggerates differences between layers. The slab's free faces can set its gap. The melt's height is fixed by an assumed volume for each oxide, which the added thickness mostly repeats.", "note": "This is one small glass. Its step scatters from glass to glass by 0.6 to 1.2 V, depending on the layer, so only the mean of many is a prediction. A state's shares are as the DFT code divides it among the atoms, and another division would give other shares.", "zero_of_the_shifts": "The blank only adds HfO₂ to HfO₂, which should shift nothing, yet its vacuum step lies 0.26 ± 0.05 V from that of the stack with no layer, for an unknown cause. So the zero of these shifts is unsure by about that much, and those from the blank were mostly more negative than the measured ones.", "threshold_shift_of_all_cells_V": {"mean": -0.955, "standard_error": 0.077, "cells": 127, "mean_from_the_stack_with_no_layer": -0.691}, "r2SCAN": {"vacuum_step_hafnia_less_silica_eV": -1.185, "slab_gap_eV": 3.896, "highest_filled_state_shares": {"O": 0.94, "Si": 0.02, "Hf": 0.02, "Sr": 0.01, "Sc": 0.01}, "lowest_empty_state_shares": {"O": 0.39, "Si": 0.0, "Hf": 0.61, "Sr": 0.0, "Sc": 0.0}, "threshold_shift_V": 0.217, "largest_force_left_eV_per_angstrom": 0.277, "dopants": {"Sc": {"effective_coordination_number": 4.94, "oxygen_bond_angstrom": 2.079, "share_of_its_oxygens_on_Si": 0.09, "share_of_its_oxygens_on_Hf": 0.82}, "Sr": {"effective_coordination_number": 5.42, "oxygen_bond_angstrom": 2.563, "share_of_its_oxygens_on_Si": 0.36, "share_of_its_oxygens_on_Hf": 0.64}}, "Si_O_Si_bridges": 45, "oxygens_on_one_Si": 6, "O_O_bonds": 0}, "structure_from_the_learned_potentials": {"cell_angstrom": [10.5, 10.5, 29.0], "elements": "O O O Si O O Si O O Si Si Si O O Si Si O Si O Si O Si Si Si O O Si O Si O O O Si Si O O Si O O Si O O Si O O O O O O O O O O Si O Si Si O O Si O O O O O O O O Si O O O O Hf Hf O O O O O O O O Hf Hf O O Hf O O O Hf O O O O Hf Hf O O O O Hf O Hf O O O Hf O Hf Hf O O O O O Hf Hf Hf O O O Hf Hf O O Hf O Hf O O O Hf O Hf O O O O Hf O Hf O Sr Sr O O Sr O Sc Sr Sr O Sr O O Sc O O O", "tags": "01101111001111000100001000001101110101111011110100001100111001111000101021211221222121121211111111222211122221221211122112212211122222112112221111111111111111111", "positions_angstrom": [[9.99, 1.163, 5.353], [6.937, 1.183, 10.889], [1.514, 3.884, 12.216], [6.334, 0.602, 7.143], [10.226, 8.274, 9.314], [8.498, 4.545, 14.998], [9.515, 6.601, 12.813], [0.644, 9.895, 11.087], [8.33, 4.993, 7.846], [7.31, 4.896, 9.11], [0.094, 2.04, 9.291], [4.326, 8.694, 9.819], [8.304, 9.429, 10.661], [0.058, 3.436, 10.088], [10.016, 8.405, 7.734], [2.273, 7.023, 6.963], [2.165, 5.665, 6.065], [6.721, 5.996, 11.939], [5.89, 4.426, 8.429], [10.462, 2.546, 6.142], [2.137, 4.033, 8.134], [7.879, 7.685, 5.92], [3.243, 1.222, 13.003], [8.198, 4.75, 6.229], [9.816, 9.944, 7.233], [5.176, 10.099, 6.591], [4.969, 8.501, 6.813], [7.59, 0.715, 6.125], [8.228, 2.265, 10.821], [7.023, 6.014, 10.285], [8.616, 7.689, 7.357], [1.479, 1.257, 9.545], [0.453, 4.536, 11.169], [9.862, 8.926, 10.734], [2.608, 6.528, 8.488], [7.801, 3.58, 9.964], [9.007, 10.452, 5.908], [3.778, 2.773, 12.575], [3.395, 4.382, 10.347], [6.975, 10.248, 10.109], [5.588, 9.49, 10.518], [3.49, 7.952, 6.369], [3.133, 4.11, 11.952], [10.084, 7.897, 11.974], [9.258, 1.354, 9.878], [8.702, 2.445, 12.318], [8.546, 9.016, 5.156], [10.179, 6.704, 14.254], [6.987, 0.029, 8.508], [0.841, 7.789, 7.012], [8.214, 6.169, 5.386], [1.482, 3.083, 5.782], [3.319, 7.967, 13.54], [3.954, 7.068, 12.394], [6.249, 7.796, 6.075], [5.566, 3.624, 7.03], [2.392, 5.151, 9.301], [7.925, 6.723, 12.748], [2.993, 0.46, 11.594], [2.477, 4.132, 6.55], [10.492, 2.224, 7.725], [6.377, 4.584, 12.593], [3.758, 7.553, 10.834], [2.976, 9.579, 9.491], [1.91, 1.217, 13.905], [5.664, 2.043, 7.343], [4.088, 3.887, 6.402], [4.992, 8.235, 8.402], [2.015, 0.018, 10.417], [6.736, 4.058, 5.982], [1.174, 5.652, 10.258], [9.41, 3.754, 5.799], [3.584, 0.534, 21.83], [8.962, 0.727, 19.725], [2.172, 5.791, 22.315], [2.604, 0.448, 17.962], [10.032, 5.601, 19.736], [8.793, 2.292, 23.795], [8.794, 9.288, 23.796], [2.403, 5.919, 20.192], [1.057, 0.541, 22.03], [6.308, 4.042, 22.03], [0.735, 9.292, 23.842], [6.212, 5.795, 18.157], [10.088, 0.54, 23.422], [8.684, 0.753, 14.859], [7.961, 7.177, 17.902], [2.173, 9.29, 22.315], [5.262, 0.81, 18.514], [8.794, 5.792, 23.797], [0.309, 0.328, 19.12], [1.247, 2.176, 18.351], [4.981, 9.263, 20.007], [7.485, 5.824, 20.187], [7.764, 4.406, 17.99], [5.585, 7.069, 12.489], [3.852, 7.626, 19.624], [8.676, 4.096, 19.699], [8.836, 7.535, 21.837], [3.543, 9.288, 23.788], [8.836, 0.536, 21.839], [0.734, 2.292, 23.843], [8.565, 9.841, 16.13], [10.491, 5.936, 16.886], [8.803, 6.282, 15.943], [6.309, 0.543, 22.029], [3.583, 4.038, 21.832], [1.055, 4.041, 22.027], [4.836, 7.541, 23.417], [4.967, 4.018, 18.175], [7.424, 9.292, 22.323], [2.171, 2.292, 22.314], [7.907, 9.294, 20.093], [5.982, 2.291, 23.843], [1.999, 4.181, 18.379], [0.172, 9.406, 16.432], [7.653, 2.281, 20.186], [4.836, 0.54, 23.415], [10.088, 4.04, 23.421], [1.059, 6.058, 18.496], [2.768, 2.274, 20.035], [1.058, 7.54, 22.029], [6.309, 7.542, 22.032], [3.616, 4.255, 19.631], [4.836, 4.04, 23.416], [5.983, 5.79, 23.844], [5.825, 2.805, 15.24], [3.76, 0.383, 19.707], [9.79, 5.213, 12.008], [7.423, 2.292, 22.322], [3.541, 2.289, 23.785], [3.543, 5.792, 23.787], [0.736, 5.79, 23.842], [10.088, 7.54, 23.421], [2.424, 9.28, 20.108], [8.794, 7.408, 19.694], [3.585, 7.536, 21.83], [4.877, 5.89, 19.804], [6.354, 5.904, 16.058], [8.833, 4.039, 21.839], [7.423, 5.792, 22.324], [5.983, 9.293, 23.843], [1.243, 9.32, 18.115], [5.263, 7.694, 18.006], [1.125, 8.89, 14.023], [3.569, 1.708, 15.912], [8.183, 8.096, 15.265], [6.486, 9.876, 16.391], [6.737, 2.295, 17.377], [9.965, 2.643, 19.163], [6.559, 4.467, 14.627], [10.267, 2.628, 14.349], [6.703, 1.327, 13.49], [0.063, 7.972, 19.034], [5.566, 8.07, 15.197], [3.519, 5.506, 12.661], [8.196, 0.289, 17.982], [6.306, 9.534, 18.392], [4.431, 0.571, 13.858], [2.448, 7.582, 18.027], [1.139, 2.314, 16.484]]}, "structure_after_r2SCAN": {"cell_angstrom": [10.5, 10.5, 29.0], "elements": "O O O Si O O Si O O Si Si Si O O Si Si O Si O Si O Si Si Si O O Si O Si O O O Si Si O O Si O O Si O O Si O O O O O O O O O O Si O Si Si O O Si O O O O O O O O Si O O O O Hf Hf O O O O O O O O Hf Hf O O Hf O O O Hf O O O O Hf Hf O O O O Hf O Hf O O O Hf O Hf Hf O O O O O Hf Hf Hf O O O Hf Hf O O Hf O Hf O O O Hf O Hf O O O O Hf O Hf O Sr Sr O O Sr O Sc Sr Sr O Sr O O Sc O O O", "tags": "01101111001111000100001000001101110101111011110100001100111001111000101021211221222121121211111111222211122221221211122112212211122222112112221111111111111111111", "positions_angstrom": [[9.99, 1.163, 5.353], [7.024, 1.241, 10.896], [1.48, 3.97, 12.184], [6.334, 0.602, 7.143], [10.241, 8.275, 9.304], [8.212, 5.056, 15.059], [9.507, 6.683, 12.674], [0.679, 9.987, 10.991], [8.33, 4.993, 7.846], [7.31, 4.896, 9.11], [0.169, 2.067, 9.277], [4.378, 8.746, 9.824], [8.352, 9.479, 10.636], [0.08, 3.488, 10.016], [10.016, 8.405, 7.734], [2.273, 7.023, 6.963], [2.165, 5.665, 6.065], [6.735, 6.087, 11.846], [5.89, 4.426, 8.429], [10.462, 2.546, 6.142], [2.137, 4.033, 8.134], [7.879, 7.685, 5.92], [3.332, 1.332, 13.019], [8.198, 4.75, 6.229], [9.816, 9.944, 7.233], [5.176, 10.099, 6.591], [4.969, 8.501, 6.813], [7.59, 0.715, 6.125], [8.327, 2.296, 10.762], [7.013, 6.08, 10.215], [8.616, 7.689, 7.357], [1.588, 1.36, 9.552], [0.413, 4.583, 11.108], [9.914, 9.003, 10.696], [2.608, 6.528, 8.488], [7.817, 3.596, 9.934], [9.007, 10.452, 5.908], [3.812, 2.912, 12.568], [3.4, 4.461, 10.356], [7.019, 10.299, 10.123], [5.644, 9.52, 10.534], [3.49, 7.952, 6.369], [3.107, 4.222, 11.951], [10.134, 7.983, 11.935], [9.335, 1.36, 9.839], [8.886, 2.613, 12.195], [8.546, 9.016, 5.156], [10.179, 6.667, 14.112], [6.987, 0.029, 8.508], [0.841, 7.789, 7.012], [8.214, 6.169, 5.386], [1.482, 3.083, 5.782], [3.32, 8.132, 13.543], [3.928, 7.174, 12.43], [6.249, 7.796, 6.075], [5.566, 3.624, 7.03], [2.381, 5.164, 9.288], [7.915, 6.883, 12.645], [3.03, 0.536, 11.641], [2.477, 4.132, 6.55], [10.492, 2.224, 7.725], [6.474, 4.671, 12.521], [3.817, 7.612, 10.85], [3.058, 9.668, 9.513], [2.054, 1.422, 13.978], [5.664, 2.043, 7.343], [4.088, 3.887, 6.402], [4.992, 8.235, 8.402], [2.086, 0.102, 10.43], [6.736, 4.058, 5.982], [1.165, 5.693, 10.227], [9.41, 3.754, 5.799], [3.797, 1.878, 21.583], [9.057, 2.0, 19.433], [2.385, 7.135, 22.068], [2.749, 1.714, 17.814], [10.221, 6.902, 19.526], [9.006, 3.636, 23.548], [9.007, 10.632, 23.549], [2.571, 7.244, 19.936], [1.27, 1.885, 21.783], [6.521, 5.386, 21.783], [0.948, 10.636, 23.595], [6.356, 7.167, 18.009], [10.301, 1.884, 23.175], [8.709, 1.494, 14.708], [7.84, 8.869, 17.891], [2.386, 10.635, 22.068], [5.431, 2.032, 18.133], [9.006, 7.136, 23.55], [0.438, 1.678, 18.938], [1.428, 3.494, 18.102], [5.166, 10.512, 19.706], [7.665, 7.118, 19.932], [8.121, 5.952, 17.671], [5.568, 7.051, 12.571], [3.962, 8.92, 19.371], [8.891, 5.414, 19.445], [9.049, 8.879, 21.59], [3.756, 10.633, 23.541], [9.049, 1.88, 21.592], [0.947, 3.636, 23.596], [8.665, 10.62, 15.99], [10.593, 7.227, 16.667], [8.809, 6.871, 15.774], [6.522, 1.887, 21.782], [3.796, 5.382, 21.585], [1.268, 5.385, 21.78], [5.049, 8.885, 23.17], [5.292, 5.325, 18.085], [7.637, 10.636, 22.076], [2.384, 3.636, 22.068], [8.099, 10.646, 19.94], [6.195, 3.635, 23.596], [2.198, 5.497, 18.125], [0.297, 10.528, 16.344], [7.831, 3.625, 19.907], [5.048, 1.884, 23.168], [10.301, 5.384, 23.174], [1.206, 7.358, 18.263], [2.979, 3.597, 19.779], [1.271, 8.884, 21.782], [6.522, 8.886, 21.785], [3.815, 5.568, 19.405], [5.049, 5.385, 23.169], [6.196, 7.135, 23.597], [5.646, 3.75, 15.185], [4.005, 1.688, 19.444], [9.715, 5.297, 11.864], [7.636, 3.636, 22.075], [3.754, 3.633, 23.538], [3.756, 7.136, 23.54], [0.949, 7.134, 23.594], [10.301, 8.884, 23.174], [2.617, 10.599, 19.886], [8.952, 8.75, 19.514], [3.798, 8.881, 21.583], [5.045, 7.235, 19.646], [6.535, 7.033, 15.867], [9.046, 5.383, 21.592], [7.636, 7.136, 22.077], [6.196, 10.637, 23.596], [1.368, 10.635, 17.984], [5.213, 8.864, 17.678], [0.892, 8.78, 14.499], [3.705, 2.451, 15.72], [8.793, 8.803, 15.078], [6.628, 10.695, 16.082], [7.012, 3.608, 17.135], [10.068, 3.984, 18.7], [6.358, 5.383, 14.516], [10.528, 2.927, 14.176], [6.715, 2.246, 13.45], [0.229, 9.259, 18.898], [5.349, 9.082, 14.931], [3.434, 5.623, 12.685], [8.304, 1.431, 17.714], [6.477, 10.641, 18.089], [4.624, 0.795, 13.821], [2.534, 8.886, 17.759], [1.396, 3.454, 16.233]]}, "run_times": ["melt and quench of 2 cells with the learned potential PET-MAD, 64 runs (161 atoms): 1,983 to 5,101 s each on 4 vCPUs (AMD EPYC, Intel Xeon).", "r²SCAN relaxation, 127 runs (161 atoms): 94 to 748 s each on 16 vCPUs (AMD EPYC, Intel Xeon).", "HSE06 single point, 4 runs (161 atoms): 388 to 964 s each on 16 vCPUs (AMD EPYC, Intel Xeon)."]}